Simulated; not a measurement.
{"formula": "MgPt2In", "space_group": "Pmm2", "property": "relaxed structure and formation energy", "method": {"name": "r²SCAN", "program": "our DFT code", "known_error": "On alloys and other crystals with few anions or none in our tests, it missed measured formation enthalpies by 0.05 eV per atom and volumes by 1.5% on average. Its competing phases and elements may have used any of our builds. Put on one zero, their energies agreed within 0.13 meV per atom in nine of ten, but about one magnetic run in fifty ended in another state."}, "notes": ["A learned potential took the relaxation's first steps, and DFT finished it. No distortion of lower symmetry was looked for, except any that an order of spins or orbitals brings, so the crystal may be unstable against one.", "The values with spin–orbit coupling rest on a further run, with no atom moved. All the others leave it out. In our tests on six compounds, our DFT code and VASP differed by 0.01 eV per atom on average in the coupling's effect on the formation energy.", "The hull is built from a list of measured and predicted phases of these elements, in the same method. Most of those were relaxed by a learned potential and then loosely by DFT, which in a few left the potential's cell as it was.", "In our tests the cohesive energies of 22 transition metals missed by 0.4 eV per atom on average, and a compound carries its elements' errors in proportion.", "The states at the Fermi level are averaged over about 0.1 eV.", "A label such as Pt1 counts that element's sites, in the structure's order.", "The formation energy is relative to hcp Mg, fcc Pt and tetragonal In."], "structure": {"cell": {"a": 2.967, "b": 4.717, "c": 4.769}, "sites": [["Mg", "1a", 0, 0, 0], ["Pt", "1c", 0.5, 0, 0.4904], ["Pt", "1d", 0.5, 0.5, 0.0525], ["In", "1b", 0, 0.5, 0.5528]], "relaxed_in": "r²SCAN", "before_relaxation": {"source": "a calculated one from the Alexandria database", "space_group": "Pmm2", "cell": {"a": 2.989, "b": 4.76, "c": 4.811}, "sites": [["Mg", "1a", 0, 0, 0], ["Pt", "1c", 0.5, 0, 0.49], ["Pt", "1d", 0.5, 0.5, 0.0536], ["In", "1b", 0, 0.5, 0.5539]]}}, "values": {"formation_energy_eV_per_atom": -0.715, "energy_above_hull_meV_per_atom": 53, "cohesive_energy_eV_per_atom": 4.58, "band_gap_eV": 0.0, "states_at_fermi_level_per_eV_per_atom": 0.25, "unenhanced_sommerfeld_coefficient_mJ_per_K2_per_mol_of_atoms": 0.59, "density_g_per_cm3": 13.17, "volume_Å3_per_atom": 16.68, "magnetic_order": "none", "formation_energy_with_spin_orbit_eV_per_atom": -0.673, "band_gap_with_spin_orbit_eV": 0.0, "states_at_fermi_level_with_spin_orbit_per_eV_per_atom": 0.26, "dimensions_of_bonding": 3, "is_polar": true, "nearest_neighbours_Å": {"Mg–Pt": 2.77, "Pt–In": 2.8}, "neighbours": {"Mg": "8 Pt (2 at 2.77, 4 at 2.80 and 2 at 2.85 Å), 2 Mg at 2.97 Å and 2 In at 3.18 Å", "Pt1": "4 Mg (2 at 2.77 and 2 at 2.85 Å), 4 In at 2.80 Å and 4 Pt (2 at 2.97 and 2 at 3.15 Å)", "Pt2": "4 Mg at 2.80 Å, 4 In at 2.81 Å and 4 Pt (2 at 2.97 and 2 at 3.15 Å)", "In": "8 Pt (4 at 2.80 and 4 at 2.81 Å), 2 In at 2.97 Å and 2 Mg at 3.18 Å"}, "lowest_mixture_of_other_formulas": [{"formula": "PtIn", "space_group": "P6_3/mmc", "share_of_atoms": 0.5, "formation_energy_eV_per_atom": -0.626, "structure_is_from": "OQMD"}, {"formula": "MgPt", "space_group": "P4/mmm", "share_of_atoms": 0.5, "formation_energy_eV_per_atom": -0.912, "structure_is_by_analogy": true}], "energy_above_that_mixture_meV_per_atom": 53}, "notes_on_the_results": {"notes": ["Another structure of this formula, one from Alexandria in space group P4/mmm, lies 34 meV per atom below the crystal. That structure has a formation energy of −0.750 eV per atom and 16.5 Å³ per atom, and is listed with 4 atoms in its primitive cell. On its own mesh of k-points, that structure's gap is zero in r²SCAN.", "No lower state came from starting with parallel spins."]}, "run_times": {"relaxation_and_ground_state": ["The learned potential PET-MAD, first guess at the structure, which DFT may not use (4 atoms): 11 s on 4 vCPUs (AMD EPYC).", "Our DFT code, r²SCAN single point, 4 runs (4 atoms): from 9 s (128 k-points, spin-polarised) to 15 s (504 k-points, spin-polarised, light settings) on 4 vCPUs (Intel Xeon), summing to 46 s.", "Our DFT code, r²SCAN relaxation (4 atoms, 576 k-points, 7 steps): 23 s on 4 vCPUs (Intel Xeon).", "Our DFT code, r²SCAN relaxation (4 atoms, 3,168 k-points, 6 steps): 31 s on 16 vCPUs (Intel Xeon).", "Our DFT code, r²SCAN single point with band energies (4 atoms, 648 k-points, bands at 508 k-points): 21 s on 4 vCPUs (Intel Xeon).", "Our DFT code, r²SCAN single point with density of states (4 atoms, 2,400 k-points): 38 s on 4 vCPUs (Intel Xeon).", "Our DFT code, r²SCAN+SOC single point with density of states (4 atoms, 2,400 k-points): 52 s on 16 vCPUs (Intel Xeon).", "Together these used 31 vCPU-minutes."]}}